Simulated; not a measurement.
{"formula": "DyTaO4", "space_group": "C2/c", "property": "band gap", "method": {"name": "HSE06, without phonons or spin–orbit coupling, but for the values that name the coupling", "program": "our DFT code"}, "notes": ["Real 4f levels can lie within the gap, and absorb light below it.", "Coordinates of k are in the reciprocal axes of the conventional cell.", "The remaining notes are on the crystal's structure and ground state.", "Dy is calculated as trivalent, with its 4f electrons held in the core, so their moment and levels are left out. Its PAW file is pslibrary's, regenerated with an added f projector that was set by agreement with VASP.", "The ground state's values with spin–orbit coupling are our DFT code's without it, plus the changes that VASP finds in r²SCAN, since our DFT code can't add it with our PAW files that hold 4f electrons in the core."], "structure": {"cell": {"a": 6.985, "b": 10.946, "c": 5.058, "beta": 130.72}, "sites": [["Dy", "4e", 0, 0.1312, 0.25], ["Ta", "4e", 0, 0.6022, 0.25], ["O", "8f", 0.1576, 0.2899, 0.6603], ["O", "8f", 0.2432, 0.4686, 0.2117]], "relaxed_in": "r²SCAN", "starting_structure": "a calculated one from the Materials Project"}, "values": {"band_gap_eV": 5.74, "gap_type": "indirect", "valence_top_at": "Γ", "conduction_bottom_at": "zone-boundary point k = (0, 1, 0)", "least_direct_gap_eV": 5.91, "least_direct_gap_at": "zone-boundary point k = (0, 1, 0)", "band_gap_with_spin_orbit_eV": 5.7, "least_direct_gap_with_spin_orbit_eV": 5.87}, "ground_state": {"method": "r²SCAN", "program": "our DFT code", "energy_above_hull_meV_per_atom": 0, "band_gap_eV": 4.66, "band_gap_with_spin_orbit_eV": 4.62, "magnetic_order_without_4f_moments": "none"}, "notes_on_the_results": {"notes": ["The gap with spin–orbit coupling is HSE06's, less the 0.04 eV that the coupling takes from the gap in VASP's r²SCAN on this structure. That is only an estimate. The least direct gap with it is estimated in the same way. The coupling can't be added in our DFT code, since our PAW files with 4f electrons in the core are only scalar-relativistic."], "on_the_method": {"known_error": "In our tests on 35 oxides of early transition metals to which it gave over 4 eV, HSE06's gap was always wider than the measured one, mostly an edge of absorption, by 1.0 eV on average."}}, "run_times": {"this_property": ["Our DFT code, HSE06 single point with band energies (12 atoms, 45 k-points, bands at 8 k-points): 70 s on 16 vCPUs (Intel Xeon)."]}}